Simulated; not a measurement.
{"formula": "Sr3BiN", "space_group": "Pm-3m", "property": "band gap", "method": {"name": "HSE06, without phonons or spin–orbit coupling, but for the values that name the coupling", "program": "dft", "known_error": "In our tests on 56 compounds of Tl, Pb or Bi, HSE06 without spin–orbit coupling missed the measured gap by 0.5 eV on average, and was usually too wide."}, "notes": ["The change that spin–orbit coupling makes to the gap is from HSE06 made self-consistent with it.", "In our tests on 16 gaps under 4 eV, HSE06 with the coupling was 0.2 eV narrower than measured on average, and it can be 1 eV narrower in an ionic crystal.", "The remaining notes are on the crystal's structure and ground state.", "The ground state's two gaps alone don't show whether spin–orbit coupling has inverted the bands."], "caution": "Some of these results are doubtful; see the notes after them.", "structure": {"cell": {"a": 5.199}, "sites": [["Sr", "3c", 0, 0.5, 0.5], ["Bi", "1a", 0, 0, 0], ["N", "1b", 0.5, 0.5, 0.5]], "relaxed_in": "r²SCAN+rVV10", "starting_structure": "a calculated one from the Materials Project"}, "values": {"band_gap_eV": 0.92, "gap_type": "direct", "valence_top_at": "Γ", "conduction_bottom_at": "Γ", "least_direct_gap_eV": 0.92, "band_gap_with_spin_orbit_eV": 0.58, "least_direct_gap_with_spin_orbit_eV": 0.58}, "measured": ["The measured optical gap is 0.89 eV, at an unstated temperature, by diffuse reflectance, on a powder, taken here to be of the form with space group Pm-3m (Gäbler et al., Zeitschrift für anorganische und allgemeine Chemie, 2004).", "A measured optical gap includes the effect of vibrations, which usually narrow it, by as much as 1 eV in the widest gaps. The exciton's binding lowers it too, and only some calculations include that. It can lie above a calculated one where the gap is indirect or forbidden, or where it is read from a Tauc plot, which depends on the kind of transition that is assumed."], "ground_state": {"method": "r²SCAN+rVV10", "program": "dft", "energy_above_hull_meV_per_atom": 0, "band_gap_eV": 0.54, "band_gap_with_spin_orbit_eV": 0.33, "magnetic_order": "none"}, "notes_on_the_results": {"notes": ["In so narrow a gap the coupling may have inverted the bands, which this calculation doesn't check.", "The remaining notes are on the crystal's structure and ground state.", "Learned potentials relaxed some other structures of this formula and put them higher, and DFT didn't calculate them, so one may still be lower."]}, "run_times": {"this_property": ["HSE06 single point (5 atoms, 108 k-points): 10 s on 16 vCPUs (AMD EPYC).", "HSE06+SOC single point (5 atoms, 108 k-points): 37 s on 16 vCPUs (AMD EPYC).", "Together these used 13 vCPU-minutes."]}}